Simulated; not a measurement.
{"formula": "CsAlSiO4", "space_group": "Pna2_1", "property": "lattice thermal conductivity", "of": {"temperature_K": 300}, "method": {"name": "the phonons' Boltzmann equation with three-phonon, four-phonon and isotope scattering, and wave-like tunnelling between branches, on forces from r²SCAN", "program": "The DFT code, and phono3py 4.13, with our own scripts for the force constants, the four-phonon rates and the isotopes' scattering", "known_error": "In our test of r²SCAN near 300 K on 44 crystals that are bonded in three dimensions, it lay typically 13% above single crystals' measured values and 50% above polycrystals', and one in ten was off by a factor of 2. Our first tests had four-phonon rates from the quartic constants alone. With this record's method, on r²SCAN's or r²SCAN+rVV10's forces from the DFT code, 68 crystals' conductivities near 300 K lay a median of 12% above their measured values, and missed them by a factor of 1.3 on average. Most of those have no molecular ion."}, "notes": ["The conductivity is a mean over directions, for the perfect lattice as it is at 0 K, whether or not that survives to this temperature.", "The force constants were fitted to the forces in 70 randomly displaced supercells, with Born charges found by perturbation theory with r²SCAN.", "The strongest bonds set the cubic forces' share, which says little of a loosely held atom.", "The carriers' medians are weighted by the heat that each mode carries, and that of the free path needn't be the product of the other two. These medians follow whichever modes still carry the heat, so more scattering can raise them.", "The carriers' speed along a direction is only its part that way, and the figures that name no direction are of the mean.", "Branches are counted from the lowest at each wavevector.", "The phonons' mesh has 225 wavevectors, and a listed mode's share of the heat is that of all its equivalent wavevectors together. The modes nearest Γ also stand for the longer waves that the mesh misses, so their shares, and those of the lowest frequencies, depend on the mesh.", "Tunnelling between branches is in the conductivity, and is left out of the shares of the heat and of the medians.", "An element's sites are numbered in the order in which the structure lists them.", "Wavevectors q are in the reciprocal axes of the conventional cell.", "The remaining notes are on the crystal's structure and ground state.", "The gap in r²SCAN is typically 20 to 30% too narrow, by our tests."], "values": {"conductivity_W_per_m_K": 2.3, "conductivity_by_axis_W_per_m_K": {"a": 1.1, "b": 2.8, "c": 2.9}, "isotopically_pure_conductivity_W_per_m_K": 2.3, "conductivity_in_100_nm_grains_W_per_m_K": 2.1, "conductivity_by_axis_within_one_100_nm_grain_W_per_m_K": {"a": 0.99, "b": 2.6, "c": 2.7}, "frequency_below_which_heat_is_carried_in_100_nm_grains_cm-1": {"50%": 171, "90%": 511}, "percent_of_heat_by_the_lowest_three_branches_in_100_nm_grains": 20, "lattice_thermal_diffusivity_mm2_per_s": 1.3, "isochoric_heat_capacity_MJ_per_m3_K": 1.73, "heat_carriers": {"median_free_path_nm": null, "median_speed_km_per_s": 2.7, "median_lifetime_ps": null, "percent_of_heat_capacity_that_carries_half_the_heat": null}, "heat_carriers_along_the_best_direction": {"median_speed_km_per_s": 2.5, "median_lifetime_ps": null, "percent_of_heat_capacity_that_carries_half_the_heat": null}, "heat_carriers_along_the_worst_direction": {"median_speed_km_per_s": 1.6, "median_lifetime_ps": null, "percent_of_heat_capacity_that_carries_half_the_heat": null}, "frequency_below_which_heat_is_carried_cm-1": {"50%": 155, "90%": 499}, "percent_of_heat_by_frequency_cm-1": {"0 to 100": 36, "100 to 200": 26, "200 to 300": 18, "300 to 400": 6, "400 to 500": 5, "500 to 600": 6, "over 600": 4}, "percent_of_heat_by_branch": {"1": 8, "2": 13, "3": 4, "4": 1, "5": 0, "6": 0, "7 to 84": 73}, "modes_that_carry_the_most_heat": [{"branch": 2, "at": "q = (0, 1/5, 0)", "equivalent_wavevectors": 2, "frequency_cm-1": 23, "speed_km_per_s": 3.0, "lifetime_ps": null, "percent_of_heat": null}, {"branch": 2, "at": "q = (0, 0, 1/9)", "equivalent_wavevectors": 2, "frequency_cm-1": 25, "speed_km_per_s": 3.3, "lifetime_ps": null, "percent_of_heat": null}, {"branch": 2, "at": "q = (0, 1/5, 1/9)", "equivalent_wavevectors": 4, "frequency_cm-1": 28, "speed_km_per_s": 2.6, "lifetime_ps": null, "percent_of_heat": null}, {"branch": 2, "at": "q = (1/5, 0, 0)", "equivalent_wavevectors": 2, "frequency_cm-1": 23, "speed_km_per_s": 2.7, "lifetime_ps": null, "percent_of_heat": null}, {"branch": 2, "at": "q = (1/5, 0, 1/9)", "equivalent_wavevectors": 4, "frequency_cm-1": 33, "speed_km_per_s": 2.6, "lifetime_ps": null, "percent_of_heat": null}, {"branch": 2, "at": "q = (1/5, 1/5, 1/9)", "equivalent_wavevectors": 8, "frequency_cm-1": 36, "speed_km_per_s": 2.2, "lifetime_ps": null, "percent_of_heat": null}, {"branch": 3, "at": "q = (0, 1/5, 0)", "equivalent_wavevectors": 2, "frequency_cm-1": 37, "speed_km_per_s": 4.5, "lifetime_ps": null, "percent_of_heat": null}, {"branch": 1, "at": "q = (0, 0, 1/9)", "equivalent_wavevectors": 2, "frequency_cm-1": 18, "speed_km_per_s": 2.7, "lifetime_ps": null, "percent_of_heat": null}], "heat_capacity_weighted_anharmonic_linewidth_percent_of_frequency": 3.6, "cubic_forces_at_classical_thermal_displacements_percent_of_harmonic": 14, "four_phonon_percent_of_heat_carrying_phonons_scattering": 7, "tunnelling_percent_of_conductivity": 23}, "structure": {"cell": {"a": 8.938, "b": 9.445, "c": 5.435}, "sites": [["Cs", "4a", 0.0007, 0.2017, 0], ["Al", "4a", 0.1833, 0.5842, -0.0087], ["Si", "4a", 0.19, 0.4154, 0.491], ["O", "4a", 0.0099, 0.4116, 0.4908], ["O", "4a", 0.2483, 1.0132, 0.7661], ["O", "4a", 0.2474, 0.7563, 0.9552], ["O", "4a", 0.2481, 0.9808, 0.2486]], "relaxed_in": "r²SCAN", "starting_structure": "a measured one from the Crystallography Open Database"}, "ground_state": {"method": "r²SCAN", "program": "dft", "energy_above_hull_meV_per_atom": 0, "magnetic_order": "none"}, "notes_on_the_results": {"notes": ["The isotopes' scattering is by Tamura's formula, with each atom's density of modes from our own sum over 11,904 wavevectors, in place of phono3py's widths.", "The four-phonon rates are our own sum of the golden rule. Beside the quartic constants, their amplitude has the cubic ones in second order, which cancel much of the quartic term where stiff bonds swing.", "Resonances, which the three-phonon rates already count, are subtracted from the four-phonon ones, and a rate that then falls below zero is set to zero.", "In a piezoelectric crystal single modes' lifetimes are sensitive to the dynamical quadrupoles, which are left out. So the listed modes have no lifetimes or shares of the heat, and only the speed is given for the carriers.", "The conductivity would be 7% higher without four-phonon scattering, and 3% lower in the relaxation-time approximation.", "Our own correction for the longest sound waves, which phono3py's mesh samples poorly, gives 6% of the conductivity.", "The grains' walls are taken to scatter every phonon. The conductivity in grains includes 0.52 W/(m K) of tunnelling, which was calculated again with the walls' scattering added to the modes' widths. The values by axis within one grain include tunnelling.", "Tunnelling isn't calculated again for the mean values without four-phonon scattering and with one isotope of each element, but is held at 0.52 W/(m K).", "By the fitted force constants, the lowest optical mode at Γ is 45 cm⁻¹, with 47% of its kinetic energy on Cs and 37% on O (20% on O3); and the lowest mode of the waves that double the cell, at q = (0, 1/2, 1/2), is 35 cm⁻¹, with 48% of its kinetic energy on O (19% on O3 and 11% on O1), 31% on Cs and 11% on Si. Under 40 cm⁻¹ the fit can be off by tens of cm⁻¹, and can hide a weak instability. A mode can be low because its atoms are heavy, so these shares needn't show which atom is held most loosely.", "A separate calculation of its harmonic spectrum, by frozen waves, found no imaginary mode at its own wavevectors."]}, "run_times": {"this_property": ["Drawing of randomly displaced supercells: 3 s on 4 vCPUs (AMD EPYC).", "r²SCAN single point, 74 runs: from 6 s (84 atoms, 4 k-points) to 24 s (140 atoms, 4 k-points) on 16 vCPUs (AMD EPYC), summing to 18 min.", "r²SCAN DFPT permittivity and Born charges with their ground state (28 atoms, 24 k-points, further k-points of its own for the field's response): 26 s on 16 vCPUs (AMD EPYC).", "phono3py and our own script, phonon Boltzmann transport with three-phonon scattering and randomly sampled four-phonon processes, after a fit of force constants to given forces (28 atoms, 225 three-phonon q-points): 12 min on 16 vCPUs (AMD EPYC).", "Together these used 8.2 vCPU-hours."]}}